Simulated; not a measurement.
{"material": "Os on CdS(10-10)", "family": "semiconductors under one contact", "design": {"semiconductor": "CdS", "face": "(10-10)", "contact": "Os"}, "name": "Os on CdS(10-10)", "semiconductor": "CdS", "semiconductor_face": "(10-10)", "contact": "Os", "contact_structure": "hcp", "contact_space_group": "P6_3/mmc", "spin": "none, so any magnetic order is left out", "terminating_element": null, "segregated_element": null, "method": "Periodic cells of alternating semiconductor and contact, each with two interfaces and its own orientation of the contact, which takes the strain. The learned potential PET-MAD chose each cell's endings and arrangement. Our DFT code then relaxed all but the semiconductor's middle in r²SCAN (PAW, 480 eV). A barrier joins r²SCAN's Fermi level to the bulk's HSE06 band edges through the electrostatic potential in that middle, with spin–orbit coupling in the valence edge. It and the interface energy are means of the cell's two interfaces. The interface energy is against the bulk semiconductor and the strained contact, whose strain energy is the learned potential's, at the chemical potentials given, which are in the middle of any range that is left free, and against the pure element for any added atoms. That with no reservoir has each cell at the potentials that favour it least, of those that the two crystals allow. A relaxation has settled once its forces are under 0.12 eV/Å and the next step promises under 0.03 eV, or once they are under 0.35 eV/Å and two steps have gained under 0.03 eV.", "check_against_measurements": {"summary": "The calculated electron barriers were compared with 84 published values, for cleanly laid metals and a few silicides on 16 semiconductors, and their difference between two semiconductors under one contact was 0.42 eV off (root mean square), or 0.38 eV without two partly finished cases. Diamond, SiC, GaN and ZnO were then set aside, as their barriers had been 0.6 to 1.2 eV off in separate checks of changing the contact, and on the other eleven it was 0.30 eV off, against 0.58 eV for predicting none, with barriers that were 0.16 eV too low on average, and nearly 0.4 eV on ZnS, ZnTe and CdTe. The difference between two contacts on one III–V crystal was worse than predicting none, and so was that between two nitrides or other such compounds on Si or Ge. On Ge, counting a later comparison, six of the seven contacts that were calculated under 0.35 eV measure 0.49 to 0.60. The ordered alloys, InAs, GaSb, AlSb, AlP, BP, BAs, BeTe, CdSe, the polar faces of CdS, compound contacts on any of these but Si and Ge, hole barriers, interface energies and the effect of changing the face are unchecked.", "properties": {"electron barrier": {"bar": "missed, with an error in a change of 0.42 eV, against a bar of 0.40 and 1.50 for predicting no change, once two partly finished cases are counted", "least_change_taken_as_resolved": "0.45 eV"}}, "failed": {"a barrier's change between two contacts on one III–V crystal": "an error in a change of 0.22 eV, against a bar of 0.40 and 0.17 for predicting no change", "a barrier's change between two nitrides or other such compounds on Si or Ge": "an error in a change of 0.36 eV, against a bar of 0.40 and 0.26 for predicting no change"}}, "notes": ["with one cell, the barrier is that of the arrangement found, and another search could give a different one", "every interface is clean and at 0 K; the search lets the outer 3 to 4 Å of each crystal mix, which for a reactive metal can take up most or all of the contact, as that may be only 11 Å thick", "the search is short and can miss the lowest arrangement, and the barriers have no image lowering or band bending", "the k-mesh is shifted to leave out the zone's centre, so states at a band's very edge aren't sampled; a negative barrier means that the Fermi level lies in the band, and its size is rough", "VASP supplied the band edges' small steps from the k-mesh to the true extrema, and the spin–orbit shift"], "caution": "Some of these results are doubtful; see the notes after them.", "electron_barrier_eV": 0.0, "hole_barrier_eV": 2.16, "hse06_band_gap_eV": 2.16, "interface_energy_J_per_m2": 1.95, "interface_energy_with_no_reservoir_J_per_m2": 2.64, "values_are": "means over the cells", "cells_without_a_result": 0, "barrier_standard_error_eV": 0.14, "barrier_standard_error_is": "from the 0.14 eV by which such a contact's cells usually scatter", "chemical_potentials_against_the_elements_eV": {"Cd": -0.81, "S": -0.81, "Os": 0.0}, "cells": [{"contact_face": "(0001)", "contact_strains_percent": [1.6, -4.7], "area_angstrom2": 56.5, "formula": "Cd26Os63S32", "electron_barrier_eV": 0.0, "hole_barrier_eV": 2.16, "interface_energy_J_per_m2": 1.95, "depth_of_the_deepest_atom_whose_bonding_differs_from_the_bulks_angstrom": 3.7, "k_mesh": [4, 4, 1], "largest_force_eV_per_angstrom": 0.109, "relaxation_settled": true, "thickest_mixed_layer_angstrom": 0.0, "contact_atoms": 63, "contact_atoms_over_3.6_angstrom_from_the_semiconductors": 45, "structure_from_the_learned_potential": {"lattice_angstrom": [[4.17, 6.778, 0.0], [-4.17, 6.778, 0.0], [2.064, -0.589, 41.288]], "species": ["Os", "Os", "Os", "Os", "Os", "Os", "Os", "Os", "Os", "Os", "Os", "Os", "Os", "Os", "Os", "Os", "Os", "Os", "S", "S", "S", "S", "Cd", "S", "Cd", "Cd", "S", "S", "S", "Cd", "Cd", "S", "Cd", "Cd", "S", "Cd", "S", "Cd", "S", "Cd", "S", "Cd", "S", "Cd", "S", "Cd", "S", "Cd", "S", "Cd", "S", "Cd", "S", "Cd", "S", "Cd", "S", "Cd", "S", "Cd", "S", "Cd", "S", "Cd", "S", "Cd", "S", "Cd", "S", "S", "Cd", "Cd", "S", "S", "S", "S", "Os", "Os", "Os", "Os", "Os", "Os", "Os", "Os", "Os", "Os", "Os", "Os", "Os", "Os", "Os", "Os", "Os", "Os", "Os", "Os", "Os", "Os", "Os", "Os", "Os", "Os", "Os", "Os", "Os", "Os", "Os", "Os", "Os", "Os", "Os", "Os", "Os", "Os", "Os", "Os", "Os", "Os", "Os", "Os", "Os"], "cartesian_positions_angstrom": [[-0.723, 9.361, -18.104], [2.066, 4.836, -18.074], [0.677, 2.581, -18.068], [2.04, 9.353, -18.057], [0.654, 7.101, -18.043], [3.468, 7.092, -18.042], [-2.101, 7.107, -18.02], [0.685, 11.611, -18.012], [-0.738, 4.842, -18.002], [2.105, 7.789, -15.949], [-0.76, 3.28, -15.937], [3.438, 5.571, -15.932], [0.682, 5.56, -15.931], [2.059, 3.317, -15.945], [0.631, 1.042, -15.917], [-0.703, 7.826, -15.872], [0.687, 10.089, -15.848], [-2.039, 5.563, -15.783], [-0.791, 9.401, -14.171], [-2.118, 3.898, -14.095], [3.472, 7.055, -14.084], [-0.515, 6.369, -14.07], [0.741, 3.59, -13.559], [-0.014, 10.93, -11.428], [4.058, 6.606, -11.333], [-0.089, 6.553, -11.281], [0.11, 4.035, -11.244], [-2.157, 7.558, -10.304], [1.985, 7.571, -10.275], [1.998, 10.14, -10.224], [-1.893, 10.113, -10.045], [-2.065, 4.188, -7.826], [2.058, 6.758, -7.822], [-2.114, 6.739, -7.842], [2.1, 4.209, -7.715], [-0.008, 3.36, -6.586], [-0.017, 0.808, -6.651], [0.043, 10.146, -6.584], [-0.031, 7.59, -6.651], [0.0, 0.003, -4.214], [0.0, 11.004, -4.214], [0.0, 6.781, -4.214], [0.0, 4.226, -4.214], [2.085, 3.392, -3.01], [-2.085, 7.615, -3.01], [-2.085, 3.392, -3.01], [2.085, 7.615, -3.01], [-2.085, 6.781, -0.602], [-2.085, 4.226, -0.602], [2.085, 6.781, -0.602], [2.085, 4.226, -0.602], [0.0, 10.169, 0.602], [0.0, 7.615, 0.602], [0.0, 3.392, 0.602], [0.0, 0.837, 0.602], [0.0, 6.781, 3.01], [0.0, 4.226, 3.01], [0.0, 0.003, 3.01], [0.0, 11.004, 3.01], [-2.085, 3.392, 4.214], [2.085, 7.615, 4.214], [2.085, 3.392, 4.214], [-2.085, 7.615, 4.214], [2.149, 6.754, 6.572], [2.069, 4.181, 6.686], [-2.144, 6.733, 6.563], [-2.083, 4.166, 6.694], [-0.003, 3.115, 7.651], [0.011, 0.672, 7.794], [-0.005, 7.546, 7.741], [-0.012, 10.099, 7.809], [0.056, 6.76, 10.04], [0.124, 3.626, 10.482], [2.594, 7.886, 10.527], [-0.174, 10.792, 10.535], [-2.704, 6.583, 10.566], [-1.355, 2.756, 12.18], [-2.856, 4.936, 12.216], [-0.068, 0.458, 12.213], [1.36, 2.754, 12.363], [0.011, 5.008, 12.384], [2.755, 4.945, 12.39], [-1.46, 7.252, 12.4], [-0.074, 9.443, 12.407], [1.406, 7.247, 12.412], [-0.059, 1.989, 14.396], [-1.441, 4.261, 14.452], [-0.026, 11.02, 14.482], [1.338, 4.259, 14.487], [-2.837, 6.494, 14.485], [2.762, 6.509, 14.494], [1.371, 8.776, 14.499], [-1.452, 8.768, 14.522], [-0.053, 6.525, 14.531], [-0.04, 0.476, 16.669], [-2.824, 4.985, 16.679], [-1.419, 2.735, 16.67], [2.737, 4.985, 16.684], [-0.042, 9.506, 16.688], [1.359, 7.25, 16.682], [1.325, 2.734, 16.688], [-1.456, 7.249, 16.696], [-0.052, 4.99, 16.689], [-0.048, 1.996, 18.866], [-2.831, 6.513, 18.867], [-1.432, 4.257, 18.863], [2.738, 6.514, 18.861], [-0.044, 11.034, 18.86], [1.354, 8.776, 18.853], [1.338, 4.258, 18.865], [-1.446, 8.778, 18.86], [-0.046, 6.518, 18.861], [-0.046, 0.465, 21.044], [-2.815, 4.989, 21.039], [-1.432, 2.734, 21.044], [2.725, 4.988, 21.046], [-0.05, 9.508, 21.025], [1.341, 7.244, 21.036], [1.336, 2.733, 21.051], [-1.435, 7.246, 21.033], [-0.048, 4.993, 21.055]]}, "structure_relaxed_in_r2scan": {"lattice_angstrom": [[4.17, 6.778, 0.0], [-4.17, 6.778, 0.0], [2.062, -0.562, 41.231]], "species": ["Os", "Os", "Os", "Os", "Os", "Os", "Os", "Os", "Os", "Os", "Os", "Os", "Os", "Os", "Os", "Os", "Os", "Os", "S", "S", "S", "S", "Cd", "S", "Cd", "Cd", "S", "S", "S", "Cd", "Cd", "S", "Cd", "Cd", "S", "Cd", "S", "Cd", "S", "Cd", "S", "Cd", "S", "Cd", "S", "Cd", "S", "Cd", "S", "Cd", "S", "Cd", "S", "Cd", "S", "Cd", "S", "Cd", "S", "Cd", "S", "Cd", "S", "Cd", "S", "Cd", "S", "Cd", "S", "S", "Cd", "Cd", "S", "S", "S", "S", "Os", "Os", "Os", "Os", "Os", "Os", "Os", "Os", "Os", "Os", "Os", "Os", "Os", "Os", "Os", "Os", "Os", "Os", "Os", "Os", "Os", "Os", "Os", "Os", "Os", "Os", "Os", "Os", "Os", "Os", "Os", "Os", "Os", "Os", "Os", "Os", "Os", "Os", "Os", "Os", "Os", "Os", "Os", "Os", "Os"], "cartesian_positions_angstrom": [[-0.74, 9.347, -18.09], [2.077, 4.823, -18.034], [0.695, 2.568, -18.036], [2.05, 9.34, -18.033], [0.664, 7.095, -18.017], [3.489, 7.077, -18.022], [-2.108, 7.086, -18.028], [0.678, 11.585, -18.006], [-0.727, 4.835, -18.017], [2.125, 7.766, -15.947], [-0.748, 3.274, -15.943], [3.456, 5.563, -15.927], [0.678, 5.546, -15.916], [2.044, 3.31, -15.907], [0.639, 1.025, -15.894], [-0.724, 7.791, -15.855], [0.702, 10.06, -15.828], [-2.071, 5.544, -15.73], [-0.794, 9.392, -14.161], [-2.092, 3.831, -14.086], [3.471, 7.059, -14.058], [-0.524, 6.354, -14.048], [0.75, 3.664, -13.534], [-0.023, 10.962, -11.418], [4.048, 6.646, -11.399], [-0.101, 6.648, -11.326], [0.112, 4.112, -11.202], [-2.182, 7.594, -10.293], [1.985, 7.611, -10.278], [2.006, 10.172, -10.25], [-1.906, 10.142, -10.042], [-2.068, 4.204, -7.819], [2.056, 6.783, -7.85], [-2.12, 6.749, -7.86], [2.1, 4.238, -7.694], [-0.01, 3.364, -6.602], [-0.021, 0.819, -6.641], [0.042, 10.146, -6.596], [-0.035, 7.598, -6.643], [0.0, 0.003, -4.214], [0.0, 11.004, -4.214], [0.0, 6.781, -4.214], [0.0, 4.226, -4.214], [2.085, 3.392, -3.01], [-2.085, 7.615, -3.01], [-2.085, 3.392, -3.01], [2.085, 7.615, -3.01], [-2.085, 6.781, -0.602], [-2.085, 4.226, -0.602], [2.085, 6.781, -0.602], [2.085, 4.226, -0.602], [0.0, 10.169, 0.602], [0.0, 7.615, 0.602], [0.0, 3.392, 0.602], [0.0, 0.837, 0.602], [0.0, 6.781, 3.01], [0.0, 4.226, 3.01], [0.0, 0.003, 3.01], [0.0, 11.004, 3.01], [-2.085, 3.392, 4.214], [2.085, 7.615, 4.214], [2.085, 3.392, 4.214], [-2.085, 7.615, 4.214], [2.136, 6.74, 6.59], [2.076, 4.172, 6.679], [-2.128, 6.722, 6.587], [-2.088, 4.16, 6.688], [-0.003, 3.12, 7.685], [0.011, 0.67, 7.775], [-0.001, 7.561, 7.745], [-0.008, 10.139, 7.903], [0.072, 6.642, 10.019], [0.122, 3.618, 10.475], [2.566, 7.875, 10.536], [-0.191, 10.826, 10.518], [-2.696, 6.64, 10.564], [-1.39, 2.754, 12.194], [-2.848, 4.946, 12.181], [-0.081, 0.478, 12.198], [1.335, 2.752, 12.387], [-0.002, 4.996, 12.396], [2.755, 4.948, 12.395], [-1.424, 7.268, 12.371], [-0.058, 9.473, 12.399], [1.376, 7.248, 12.409], [-0.058, 1.996, 14.427], [-1.455, 4.267, 14.454], [-0.015, 11.042, 14.474], [1.339, 4.267, 14.5], [-2.814, 6.518, 14.501], [2.751, 6.523, 14.485], [1.348, 8.782, 14.499], [-1.434, 8.78, 14.498], [-0.064, 6.526, 14.523], [-0.04, 0.48, 16.644], [-2.824, 4.994, 16.647], [-1.438, 2.732, 16.647], [2.741, 4.993, 16.657], [-0.04, 9.514, 16.65], [1.35, 7.246, 16.645], [1.336, 2.73, 16.663], [-1.448, 7.257, 16.642], [-0.056, 4.985, 16.665], [-0.049, 2.025, 18.856], [-2.831, 6.54, 18.859], [-1.438, 4.279, 18.842], [2.733, 6.539, 18.839], [-0.048, 11.059, 18.828], [1.341, 8.797, 18.821], [1.343, 4.28, 18.847], [-1.44, 8.801, 18.838], [-0.047, 6.538, 18.834], [-0.041, 0.471, 21.029], [-2.823, 4.997, 21.014], [-1.44, 2.735, 21.027], [2.738, 4.99, 21.048], [-0.041, 9.516, 21.029], [1.339, 7.246, 21.026], [1.346, 2.734, 21.052], [-1.433, 7.254, 21.014], [-0.055, 4.99, 21.051]]}}], "notes_on_the_results": {"notes": ["in cell 1 the two interfaces together are rich in the semiconductor's anions, as the search could choose among a face's endings and add atoms; a real contact with fewer to draw on could have another barrier", "at electron barriers under 0.18 eV the Fermi level is inside r²SCAN's own conduction band, whose electrons may hold the barrier up", "the search could add or remove atoms at the chemical potentials given, as if from a reservoir, and the interface energy includes what that gained; had the two crystals been their only source, with pure elements left over, the same cells would give 2.64 J/m², or less if those elements reacted in turn", "the calculated gap is 0.2 to 0.4 eV narrower than the measured one"]}, "run_times": ["structure search with the learned potential PET-MAD, 2 runs (121 to 196 atoms): 849 to 1,137 s each on 16 vCPUs (AMD EPYC).", "r²SCAN relaxation in our DFT code (121 atoms): 239 s on 16 vCPUs (AMD EPYC).", "r²SCAN single point in our DFT code (121 atoms): 575 s on 16 vCPUs (AMD EPYC)."]}